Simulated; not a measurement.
{"formula": "AgZn2AlO4", "space_group": "I-42m", "property": "large polarons", "method": {"name": "r²SCAN, by Fröhlich's model and Feynman's solution of it, from the band masses, the Born charges and the vibrations at Γ", "program": "dft", "known_error": "In our tests on six simple semiconductors and halides, the electrons' coupling lay within 20% of the value that follows from measurements in five (listed by Devreese, arXiv:cond-mat/0004497) and was half of it in CuCl (whose measured phonon we took from memory), and holes, edges of d or f bands and compounds of Pb, Bi or Po weren't tested."}, "notes": ["Masses are in electron masses, at the polar phonons' energy from each band edge, and α is the Fröhlich coupling. The model leaves out short-range forces, which can trap a carrier whatever its α.", "Here k is in the reciprocal vectors of the cell that is given.", "The remaining notes are on the crystal's structure and ground state.", "r²SCAN puts Cu's and Ag's filled d levels too high, so such a compound's gap is typically 0.8 to 1.5 eV too narrow, and can close."], "caution": "Some of these results are doubtful; see the notes after them.", "values": {"electron_frohlich_coupling": 1.02, "electron_polaron_binding_meV": 63, "electron_polaron_mass_m_e": 0.33, "hole_frohlich_coupling": 3.18, "hole_polaron_binding_meV": 200, "hole_polaron_mass_m_e": 5.0, "mean_longitudinal_polar_phonon_meV": 61}, "structure": {"cell": {"a": 4.816, "c": 8.355}, "sites": [["Ag", "2a", 0, 0, 0], ["Zn", "4d", 0, 0.5, 0.25], ["Al", "2b", 0, 0, 0.5], ["O", "8i", 0.2025, 0.2025, 0.3679]], "relaxed_in": "r²SCAN", "starting_structure": "a calculated one from the Alexandria database"}, "ground_state": {"method": "r²SCAN", "program": "dft", "energy_above_hull_meV_per_atom": 91, "magnetic_order": "none"}, "notes_on_the_results": {"notes": ["ε∞ is 4.17 and ε₀ is 8.91, and 1/ε∞ − 1/ε₀, as a mean over directions, is 0.128. The longitudinal polar modes that screen most lie between 38 and 97 meV.", "Electrons, at Γ: the conductivity mass is 0.27, and α uses ⟨√m⟩² = 0.27. Summed over the polar modes, α is 1.02, and with a mean phonon of 61 meV the length √(ħ/2mω) is 15.2 Å. The polaron is bound by 63.1 meV, and its mass is 0.33.", "Holes, at a point near k = (0.63, 0, 0): the conductivity mass is 2.4, and α uses ⟨√m⟩² = 2.5. Summed over the polar modes, α is 3.18, and with a mean phonon of 60 meV the length √(ħ/2mω) is 5.0 Å. The polaron is bound by 200 meV, and its mass is 5.0. By direction and band, the masses run from about 1.7 to 5.9 or more, so one mass stands for them only roughly. So heavy a carrier, with so short a length, may really be a small polaron, which this model doesn't describe.", "With so narrow a calculated gap, ε∞ and a light band's mass can be far off, and the polarons' values with them."]}, "run_times": {"this_property": ["r²SCAN DFPT Γ-point phonons, permittivity and Born charges with their ground state (8 atoms, 245 k-points, further k-points of its own for the field's response): 37 s on 16 vCPUs (AMD EPYC).", "r²SCAN single point with band energies, 3 runs (8 atoms, 245 k-points): from 7 s (bands at 1 k-point) to 15 s (bands at 99 k-points) on 4 vCPUs (AMD EPYC), summing to 33 s.", "Together these used 12 vCPU-minutes."]}}